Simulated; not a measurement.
{"material": "amorphous SiO₂/largely crystalline HfO₂ with an oxide layer of Mg", "family": "dipole layers between amorphous silica and largely crystalline hafnia", "design": {"dopant": "Mg", "codopant": null, "share": 50}, "added_cations_1e14_per_cm2": {"Mg": 7.26}, "method": "Learned potentials made this structure. NEP89 quenched the two films, and PET-MAD relaxed them, and then, with every mass set to 25 u, melted the middle of the stack at 5000 K, held it at 3200 K for 4.5 ps, cooled it to 1400 K in 9 ps and then to 100 K, and relaxed it. r²SCAN at 500 eV (PAW, Γ point, dipole correction) then relaxed it for up to 12 steps, towards 0.12 eV/Å. Atoms tagged 0 stayed where the potentials put them, and those tagged 2 moved as one body. A threshold shift is the vacuum step of a blank, which is the same stack with a layer of HfO₂, less this stack's.", "check_against_measurements": "This method missed its check: for six elements, differences between mean shifts were 0.32 V off, where 0.25 was allowed and predicting no change gives 0.44. That supports a large change's direction, and not its size. The other quantities are unchecked.", "limits": "There is no silicon channel, gate metal or fixed charge, and the layer was put at the interface by hand. The potentials have no explicit long-range electrostatics. PET-MAD's energies favour large dipoles more than r²SCAN's do, so it probably exaggerates differences between layers. The slab's free faces can set its gap.", "note": "This is one small glass. Its step scatters by about 0.8 V from glass to glass, so only the mean of many is a prediction. A state's shares are as the DFT code divides it among the atoms, and another division would give other shares.", "caution": "Some of these results are doubtful; see the notes after them.", "zero_of_the_shifts": "The blank only adds HfO₂ to HfO₂, which should shift nothing, yet its vacuum step lies 0.26 ± 0.05 V from that of the stack with no layer, for an unknown cause. So the zero of these shifts is unsure by about that much, and those from the blank were mostly more negative than the measured ones.", "threshold_shift_of_all_cells_V": {"mean": -0.404, "standard_error": 0.085, "cells": 128, "mean_from_the_stack_with_no_layer": -0.139}, "r2SCAN": {"vacuum_step_hafnia_less_silica_eV": -0.28, "slab_gap_eV": 3.993, "highest_filled_state_shares": {"O": 0.95, "Si": 0.0, "Hf": 0.05, "Mg": 0.0}, "lowest_empty_state_shares": {"O": 0.49, "Si": 0.03, "Hf": 0.44, "Mg": 0.05}, "threshold_shift_V": -1.328, "largest_force_left_eV_per_angstrom": 0.045, "dopants": {"Mg": {"effective_coordination_number": 3.95, "oxygen_bond_angstrom": 2.002, "share_of_its_oxygens_on_Si": 0.67, "share_of_its_oxygens_on_Hf": 0.54}}, "Si_O_Si_bridges": 40, "oxygens_on_one_Si": 16, "O_O_bonds": 0}, "structure_from_the_learned_potentials": {"cell_angstrom": [10.5, 10.5, 28.0], "elements": "O O O Si O Si O Si O O O Si Si O Si O Si O O Si O O O Si Si O O O Si Si O Si O Si O Si O Si O Si O O Si O Si O O O O Si O O O O O O O O O O Si O Si O Si O O O O O Si O Hf Hf O Hf O O O O O O Hf O Hf Hf O Hf O Hf O O O O O Hf Hf Hf O O Hf O Hf O O O O Hf Hf O O O Hf O O O Hf O O Hf O O O Hf O O O O O O Hf O Hf O O O Hf O O Hf O O Hf O O Mg O O Mg O O O Mg Mg O Mg Mg Mg O Mg", "tags": "1110100110100011111010010000001110010101011001001011010100111100100011102221121221221211112211121112121211212121221211222122212121112122121212211111111111111111", "positions_angstrom": [[2.757, 5.732, 9.952], [3.393, 4.934, 12.299], [4.636, 0.312, 9.869], [3.048, 6.274, 8.474], [4.03, 8.909, 11.68], [3.704, 4.766, 6.008], [3.866, 1.414, 7.519], [4.345, 0.807, 14.839], [0.574, 5.76, 14.092], [5.513, 8.206, 5.394], [4.749, 2.305, 18.297], [8.765, 9.824, 6.326], [5.03, 0.634, 8.336], [2.208, 0.648, 5.57], [9.624, 5.73, 14.79], [4.467, 1.91, 13.672], [5.676, 7.404, 9.031], [6.108, 10.277, 12.151], [8.424, 1.608, 9.874], [8.962, 6.721, 6.518], [6.714, 4.433, 12.092], [8.94, 5.704, 7.797], [10.147, 10.12, 5.482], [2.403, 9.38, 11.642], [7.987, 1.631, 8.313], [7.657, 6.452, 5.547], [0.04, 3.918, 8.955], [5.44, 9.821, 7.444], [5.764, 9.775, 5.837], [8.961, 4.293, 8.594], [2.144, 9.56, 10.025], [5.295, 9.72, 10.91], [1.32, 1.519, 8.878], [3.611, 1.467, 5.919], [2.461, 5.691, 5.406], [6.7, 5.355, 13.471], [8.666, 0.412, 7.516], [9.282, 0.645, 13.788], [1.766, 6.825, 7.652], [1.122, 10.395, 9.085], [6.324, 6.992, 7.591], [7.815, 4.355, 9.768], [3.433, 4.488, 10.765], [6.371, 1.542, 8.386], [6.106, 6.777, 5.986], [9.096, 0.408, 12.172], [8.414, 3.063, 7.664], [5.112, 5.533, 5.582], [3.759, 9.818, 14.499], [1.471, 6.856, 6.043], [6.096, 8.718, 9.891], [10.225, 10.269, 9.901], [4.819, 0.511, 5.242], [1.631, 8.254, 12.522], [8.879, 8.308, 6.923], [4.933, 3.993, 10.28], [3.632, 4.993, 7.629], [3.628, 3.132, 5.596], [9.435, 7.046, 15.763], [0.151, 2.199, 11.098], [9.572, 0.952, 10.781], [8.265, 5.514, 13.93], [1.202, 9.896, 5.989], [1.726, 8.403, 5.509], [6.408, 4.733, 10.525], [1.096, 9.805, 7.593], [4.09, 7.516, 8.672], [7.354, 10.024, 5.51], [6.063, 6.233, 10.067], [2.336, 3.297, 10.486], [0.964, 2.816, 9.783], [10.402, 6.494, 5.776], [4.064, 9.405, 22.324], [9.32, 9.4, 22.336], [5.21, 0.652, 22.758], [4.886, 8.087, 13.81], [1.805, 4.124, 19.137], [0.284, 2.4, 20.94], [3.673, 1.077, 16.312], [5.536, 5.904, 20.939], [5.206, 4.154, 22.753], [1.613, 7.552, 18.864], [4.06, 5.901, 22.323], [8.066, 2.4, 20.753], [5.692, 0.671, 17.347], [1.402, 0.652, 21.222], [6.666, 4.18, 19.124], [0.395, 7.738, 17.193], [3.529, 6.938, 14.353], [8.202, 5.792, 18.685], [0.287, 9.401, 20.941], [8.062, 5.903, 20.752], [9.492, 0.706, 19.027], [9.201, 1.838, 16.867], [3.398, 4.149, 17.069], [1.396, 7.65, 21.218], [5.524, 4.226, 17.43], [2.75, 2.461, 18.43], [6.898, 7.713, 19.099], [2.77, 0.656, 22.697], [0.234, 0.71, 17.382], [10.464, 7.646, 22.751], [2.644, 5.847, 18.515], [5.206, 7.652, 22.755], [6.908, 5.812, 17.123], [6.906, 0.674, 19.021], [8.024, 0.652, 22.715], [5.796, 7.739, 17.384], [4.061, 2.401, 22.326], [1.699, 0.769, 18.827], [2.809, 5.898, 20.735], [5.921, 0.589, 15.275], [1.398, 4.15, 21.219], [2.815, 9.412, 20.736], [6.119, 7.976, 15.394], [5.542, 9.405, 20.944], [8.27, 2.414, 18.6], [1.305, 2.46, 16.903], [2.767, 4.153, 22.692], [9.318, 2.397, 22.336], [0.281, 5.899, 20.936], [9.721, 9.453, 17.197], [8.021, 7.652, 22.709], [6.652, 4.152, 21.235], [10.463, 4.149, 22.754], [4.63, 9.396, 17.622], [2.814, 2.399, 20.735], [9.25, 4.154, 18.573], [2.767, 7.654, 22.687], [6.847, 2.728, 16.934], [8.381, 9.418, 18.719], [9.385, 7.438, 18.575], [9.316, 5.898, 22.335], [6.124, 6.773, 12.982], [8.02, 4.151, 22.709], [8.07, 9.409, 20.753], [1.371, 4.14, 15.83], [10.468, 0.649, 22.756], [1.361, 9.235, 16.104], [6.656, 0.653, 21.239], [4.53, 6.254, 18.026], [5.54, 2.402, 20.945], [6.651, 7.653, 21.236], [2.212, 3.432, 14.242], [9.786, 4.318, 15.646], [1.021, 9.607, 14.062], [9.229, 9.652, 14.373], [2.057, 0.237, 12.42], [2.125, 6.407, 13.118], [7.164, 9.452, 17.134], [0.279, 1.119, 14.204], [8.142, 1.765, 14.07], [3.146, 9.631, 16.455], [8.316, 2.973, 15.567], [1.433, 5.97, 16.829], [1.562, 2.006, 13.005], [4.098, 3.883, 13.831], [6.418, 1.264, 13.323], [5.837, 4.516, 14.579], [8.108, 8.638, 15.518]]}, "structure_after_r2SCAN": {"cell_angstrom": [10.5, 10.5, 28.0], "elements": "O O O Si O Si O Si O O O Si Si O Si O Si O O Si O O O Si Si O O O Si Si O Si O Si O Si O Si O Si O O Si O Si O O O O Si O O O O O O O O O O Si O Si O Si O O O O O Si O Hf Hf O Hf O O O O O O Hf O Hf Hf O Hf O Hf O O O O O Hf Hf Hf O O Hf O Hf O O O O Hf Hf O O O Hf O O O Hf O O Hf O O O Hf O O O O O O Hf O Hf O O O Hf O O Hf O O Hf O O Mg O O Mg O O O Mg Mg O Mg Mg Mg O Mg", "tags": "1110100110100011111010010000001110010101011001001011010100111100100011102221121221221211112211121112121211212121221211222122212121112122121212211111111111111111", "positions_angstrom": [[2.739, 5.728, 9.94], [3.429, 4.949, 12.254], [4.622, 0.301, 9.855], [3.048, 6.274, 8.474], [4.027, 8.894, 11.63], [3.704, 4.766, 6.008], [3.866, 1.414, 7.519], [4.308, 0.796, 14.661], [0.5, 5.764, 13.94], [5.513, 8.206, 5.394], [4.635, 2.342, 18.13], [8.765, 9.824, 6.326], [5.03, 0.634, 8.336], [2.208, 0.648, 5.57], [9.576, 5.746, 14.68], [4.416, 1.905, 13.492], [5.676, 7.395, 9.028], [6.12, 10.271, 12.101], [8.427, 1.624, 9.863], [8.962, 6.721, 6.518], [6.653, 4.368, 12.062], [8.94, 5.704, 7.797], [10.147, 10.12, 5.482], [2.399, 9.374, 11.595], [7.987, 1.631, 8.313], [7.657, 6.452, 5.547], [0.04, 3.918, 8.955], [5.44, 9.821, 7.444], [5.764, 9.775, 5.837], [8.961, 4.293, 8.594], [2.151, 9.535, 9.977], [5.296, 9.708, 10.88], [1.331, 1.522, 8.868], [3.611, 1.467, 5.919], [2.461, 5.691, 5.406], [6.636, 5.331, 13.415], [8.666, 0.412, 7.516], [9.24, 0.696, 13.722], [1.766, 6.825, 7.652], [1.129, 10.399, 9.076], [6.324, 6.992, 7.591], [7.82, 4.359, 9.769], [3.441, 4.485, 10.733], [6.371, 1.542, 8.386], [6.106, 6.777, 5.986], [9.058, 0.401, 12.117], [8.414, 3.063, 7.664], [5.112, 5.533, 5.582], [3.727, 9.798, 14.362], [1.471, 6.856, 6.043], [6.111, 8.712, 9.868], [10.227, 10.274, 9.875], [4.819, 0.511, 5.242], [1.62, 8.247, 12.456], [8.879, 8.308, 6.923], [4.92, 3.98, 10.206], [3.632, 4.993, 7.629], [3.628, 3.132, 5.596], [9.381, 7.087, 15.609], [0.153, 2.194, 11.073], [9.575, 0.954, 10.752], [8.203, 5.493, 13.846], [1.202, 9.896, 5.989], [1.726, 8.403, 5.509], [6.391, 4.711, 10.497], [1.096, 9.805, 7.593], [4.09, 7.516, 8.672], [7.354, 10.024, 5.51], [6.056, 6.217, 10.054], [2.336, 3.299, 10.476], [0.97, 2.818, 9.769], [10.402, 6.494, 5.776], [3.934, 9.466, 22.165], [9.191, 9.462, 22.177], [5.08, 0.714, 22.599], [4.823, 8.051, 13.724], [1.699, 4.191, 18.97], [0.154, 2.462, 20.781], [3.617, 1.116, 16.109], [5.406, 5.965, 20.78], [5.077, 4.216, 22.594], [1.505, 7.609, 18.727], [3.93, 5.963, 22.165], [7.936, 2.462, 20.594], [5.606, 0.728, 17.186], [1.272, 0.714, 21.063], [6.531, 4.25, 18.958], [0.301, 7.785, 17.06], [3.483, 6.91, 14.328], [8.082, 5.837, 18.538], [0.157, 9.463, 20.782], [7.932, 5.965, 20.594], [9.389, 0.763, 18.892], [9.106, 1.884, 16.728], [3.296, 4.2, 16.91], [1.266, 7.712, 21.059], [5.434, 4.28, 17.239], [2.649, 2.512, 18.314], [6.781, 7.764, 18.943], [2.64, 0.718, 22.538], [0.131, 0.762, 17.254], [10.334, 7.708, 22.592], [2.543, 5.918, 18.373], [5.076, 7.714, 22.596], [6.814, 5.863, 16.956], [6.794, 0.734, 18.867], [7.895, 0.714, 22.556], [5.7, 7.788, 17.239], [3.931, 2.463, 22.167], [1.598, 0.824, 18.696], [2.679, 5.96, 20.576], [5.88, 0.616, 15.112], [1.268, 4.212, 21.06], [2.685, 9.474, 20.578], [6.085, 8.017, 15.254], [5.412, 9.466, 20.786], [8.163, 2.455, 18.458], [1.229, 2.487, 16.768], [2.637, 4.215, 22.534], [9.188, 2.459, 22.177], [0.152, 5.96, 20.777], [9.634, 9.5, 17.067], [7.891, 7.714, 22.551], [6.522, 4.214, 21.076], [10.333, 4.21, 22.595], [4.541, 9.445, 17.46], [2.684, 2.461, 20.576], [9.124, 4.201, 18.438], [2.637, 7.716, 22.528], [6.749, 2.767, 16.783], [8.283, 9.468, 18.577], [9.268, 7.478, 18.412], [9.186, 5.96, 22.176], [6.047, 6.725, 12.885], [7.89, 4.213, 22.55], [7.94, 9.471, 20.595], [1.342, 4.173, 15.728], [10.338, 0.711, 22.598], [1.277, 9.275, 15.968], [6.526, 0.715, 21.08], [4.414, 6.328, 17.838], [5.411, 2.464, 20.787], [6.521, 7.715, 21.077], [2.167, 3.457, 14.132], [9.742, 4.36, 15.563], [0.933, 9.617, 13.962], [9.183, 9.703, 14.299], [2.028, 0.241, 12.337], [2.096, 6.393, 13.056], [7.076, 9.509, 16.996], [0.245, 1.156, 14.106], [8.112, 1.834, 13.958], [3.051, 9.703, 16.321], [8.245, 3.049, 15.454], [1.344, 6.03, 16.692], [1.54, 2.02, 12.915], [4.059, 3.857, 13.768], [6.397, 1.308, 13.215], [5.783, 4.501, 14.543], [8.051, 8.683, 15.414]]}, "notes_on_the_results": {"known_limit": "The melt's height was fixed by an assumed volume for each oxide, mostly near its crystal's, so the added thickness largely repeats that input, and says little about which volumes suit a glass. Also, the blank's own HfO₂ opens about two Si–O–Si bridges a cell, and leaves about four more oxygens on one Si, so a gain in bridges against the blank needn't mean that a layer makes any. "}, "run_times": ["melt and quench of 2 cells with the learned potential PET-MAD, 64 runs (160 atoms): 1,959 to 4,689 s each on 4 vCPUs (AMD EPYC, Intel Xeon).", "r²SCAN relaxation, 128 runs (160 atoms): 95 to 532 s each on 16 vCPUs (AMD EPYC, Intel Xeon).", "HSE06 single point, 4 runs (160 atoms): 400 to 609 s each on 16 vCPUs (AMD EPYC, Intel Xeon)."]}